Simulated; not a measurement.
{"material": "amorphous Ta₀.₉Pr₀.₁O₂.₄ on GaN", "family": "amorphous insulators on GaN and silicon carbide", "design": {"channel": "GaN", "host": "Ta", "guest": "Pr", "share": 0.1, "nitrogen": 0}, "what": "one periodic stack of amorphous Ta₀.₉Pr₀.₁O₂.₄ and GaN(0001), with two interfaces", "formula": "Ga120Pr3Ta27H18N120O81", "method": "Quenched from the melt with the learned potential PET-MAD, and partly relaxed in r²SCAN (our DFT code) with the channel's inner planes held. The barriers use this stack's line-up, HSE06 edges for the channel, and dielectric-dependent PBE0 edges for the vibrating glass. The channel is two mirrored halves, whose backs are capped with hydrogen and face each other across a gap.", "check_against_measurements": {"summary": "Barriers for holes were compared with 18 photoemission values from three groups, mostly of simple oxides on GaN. A change of insulator within one group's values was 0.63 eV off, against 1.03 eV for predicting no change, but among the metal oxides alone it was hardly better than predicting no change. Barriers for electrons failed the same check (1.6 eV off, no better than no change), and oxynitrides, the interface's own dipole and the other properties are unchecked.", "properties": {"barrier for holes": {"bar": "missed, with an error in a change of 0.63 eV, where 0.5 was allowed and predicting no change gives 1.03", "least_change_taken_as_resolved": "0.65 eV"}}, "failed": {"barrier for electrons": "an error in a change of 1.63 eV, against a bar of 0.50 and 1.60 for predicting no change"}}, "known_limit": "Against 12 measured cases on GaN and SiC, ten of this method's conduction edges were within about 0.8 eV, as often high as low. MgO's was about 3 eV too low, and that of an oxide of Al and Ti 1.5 eV too high. So a change in the barrier for electrons between insulators was no better than predicting none. Where our DFT code holds a lanthanide's 4f shell in the core, it uses pslibrary's PAW files with an added f projector. That projector was set by agreement with VASP, so a repeat in VASP isn't wholly independent.", "caveats": ["The learned potential treated Pr as La. DFT has Pr with its 4f shell in the core, so the edges leave out any 4f levels.", "By our own rule, a cell is partly crystallised if its cations' strongest Bragg peak is over half a perfect crystal's. Glassy ones have 0.15 to 0.4 of it, and some lie between.", "The hybrid's gaps of these glasses can miss those of real films by about 2 eV either way. Silica's is 9.9 eV against a measured 8.9 (Afanas'ev and Stesmans, 2000), and MgO's barriers on GaN are 2.3 eV for holes and 0.1 for electrons, against a measured 1.2 and 2.8 (Supardan and colleagues, 2019)."], "against_photoemission": "This very pair wasn't compared. In the check's Ta₂O₅ on GaN, the insulator's conduction edge over the channel's valence edge is 0.78 eV above one group's measured value, and the barrier for holes is 0.44 eV above one group's measured value. This design may miss by another amount.", "quench_ps": 13.8, "partly_crystallised": false, "strongest_bragg_peak_of_the_cations": 0.254, "barriers_ev": {"electrons": 1.07, "holes": 1.356}, "r2scan_gap_at_one_k_point_ev": 2.373, "largest_force_left_ev_angstrom": 0.116, "structure_from_learned_potential": {"lattice_angstrom": [[9.567, 5.524, 0.0], [-9.567, 5.524, 0.0], [0.0, 0.0, 46.843]], "sites_fractional": [["Ga", 0.9946, 0.5, 0.599], ["Ga", 0.1586, 0.8291, 0.5999], ["Ga", 0.9961, 0.0015, 0.5982], ["Ga", 0.1632, 0.3317, 0.5988], ["Ga", 0.3306, 0.6682, 0.599], ["Ga", 0.328, 0.1628, 0.6003], ["Ga", 0.495, 0.4951, 0.5978], ["Ga", 0.6639, 0.831, 0.5975], ["Ga", 0.5031, 0.9999, 0.5972], ["Ga", 0.6628, 0.3304, 0.5984], ["Ga", 0.8253, 0.6666, 0.5999], ["Ga", 0.8304, 0.167, 0.5983], ["N", 0.162, 0.665, 0.5857], ["N", 0.3299, 0.9958, 0.587], ["N", 0.1646, 0.1661, 0.5848], ["N", 0.3289, 0.5003, 0.5857], ["N", 0.4975, 0.8303, 0.5842], ["N", 0.4955, 0.3271, 0.5852], ["N", 0.6605, 0.6617, 0.5847], ["N", 0.8288, 0.0003, 0.5847], ["N", 0.6663, 0.1674, 0.5841], ["N", 0.8283, 0.5012, 0.5856], ["N", 0.9939, 0.8327, 0.5857], ["N", 0.9988, 0.3354, 0.5854], ["Ga", 0.1661, 0.6665, 0.5438], ["Ga", 0.3325, 0.9995, 0.5442], ["Ga", 0.1668, 0.1667, 0.5435], ["Ga", 0.3326, 0.5003, 0.5437], ["Ga", 0.4997, 0.8326, 0.5431], ["Ga", 0.4994, 0.332, 0.5436], ["Ga", 0.6663, 0.6658, 0.5433], ["Ga", 0.8329, 0.0003, 0.5433], ["Ga", 0.6671, 0.167, 0.543], ["Ga", 0.8327, 0.5005, 0.5438], ["Ga", 0.999, 0.8331, 0.5439], ["Ga", 0.0002, 0.3339, 0.5437], ["N", 0.0, 0.5, 0.5299], ["N", 0.1667, 0.8333, 0.5299], ["N", 0.0, 0.0, 0.5299], ["N", 0.1667, 0.3333, 0.5299], ["N", 0.3333, 0.6667, 0.5299], ["N", 0.3333, 0.1667, 0.5299], ["N", 0.5, 0.5, 0.5299], ["N", 0.6667, 0.8333, 0.5299], ["N", 0.5, 0.0, 0.5299], ["N", 0.6667, 0.3333, 0.5299], ["N", 0.8333, 0.6667, 0.5299], ["N", 0.8333, 0.1667, 0.5299], ["Ga", 0.0, 0.5, 0.4881], ["Ga", 0.1667, 0.8333, 0.4881], ["Ga", 0.0, 0.0, 0.4881], ["Ga", 0.1667, 0.3333, 0.4881], ["Ga", 0.3333, 0.6667, 0.4881], ["Ga", 0.3333, 0.1667, 0.4881], ["Ga", 0.5, 0.5, 0.4881], ["Ga", 0.6667, 0.8333, 0.4881], ["Ga", 0.5, 0.0, 0.4881], ["Ga", 0.6667, 0.3333, 0.4881], ["Ga", 0.8333, 0.6667, 0.4881], ["Ga", 0.8333, 0.1667, 0.4881], ["N", 0.1667, 0.6667, 0.4744], ["N", 0.3333, 1.0, 0.4744], ["N", 0.1667, 0.1667, 0.4744], ["N", 0.3333, 0.5, 0.4744], ["N", 0.5, 0.8333, 0.4744], ["N", 0.5, 0.3333, 0.4744], ["N", 0.6667, 0.6667, 0.4744], ["N", 0.8333, 1.0, 0.4744], ["N", 0.6667, 0.1667, 0.4744], ["N", 0.8333, 0.5, 0.4744], ["N", 0.0, 0.8333, 0.4744], ["N", 1.0, 0.3333, 0.4744], ["Ga", 0.1667, 0.6667, 0.4326], ["Ga", 0.3333, 1.0, 0.4326], ["Ga", 0.1667, 0.1667, 0.4326], ["Ga", 0.3333, 0.5, 0.4326], ["Ga", 0.5, 0.8333, 0.4326], ["Ga", 0.5, 0.3333, 0.4326], ["Ga", 0.6667, 0.6667, 0.4326], ["Ga", 0.8333, 1.0, 0.4326], ["Ga", 0.6667, 0.1667, 0.4326], ["Ga", 0.8333, 0.5, 0.4326], ["Ga", 0.0, 0.8333, 0.4326], ["Ga", 1.0, 0.3333, 0.4326], ["N", 0.0, 0.5, 0.419], ["N", 0.1667, 0.8333, 0.419], ["N", 0.0, 0.0, 0.419], ["N", 0.1667, 0.3333, 0.419], ["N", 0.3333, 0.6667, 0.419], ["N", 0.3333, 0.1667, 0.419], ["N", 0.5, 0.5, 0.419], ["N", 0.6667, 0.8333, 0.419], ["N", 0.5, 0.0, 0.419], ["N", 0.6667, 0.3333, 0.419], ["N", 0.8333, 0.6667, 0.419], ["N", 0.8333, 0.1667, 0.419], ["Ga", 0.0, 0.5, 0.3772], ["Ga", 0.1667, 0.8333, 0.3772], ["Ga", 0.0, 0.0, 0.3772], ["Ga", 0.1667, 0.3333, 0.3772], ["Ga", 0.3333, 0.6667, 0.3772], ["Ga", 0.3333, 0.1667, 0.3772], ["Ga", 0.5, 0.5, 0.3772], ["Ga", 0.6667, 0.8333, 0.3772], ["Ga", 0.5, 0.0, 0.3772], ["Ga", 0.6667, 0.3333, 0.3772], ["Ga", 0.8333, 0.6667, 0.3772], ["Ga", 0.8333, 0.1667, 0.3772], ["N", 0.1667, 0.6667, 0.3635], ["N", 0.3333, 1.0, 0.3635], ["N", 0.1667, 0.1667, 0.3635], ["N", 0.3333, 0.5, 0.3635], ["N", 0.5, 0.8333, 0.3635], ["N", 0.5, 0.3333, 0.3635], ["N", 0.6667, 0.6667, 0.3635], ["N", 0.8333, 1.0, 0.3635], ["N", 0.6667, 0.1667, 0.3635], ["N", 0.8333, 0.5, 0.3635], ["N", 0.0, 0.8333, 0.3635], ["N", 1.0, 0.3333, 0.3635], ["H", 0.3333, 1.0, 0.3418], ["H", 0.1667, 0.1667, 0.3418], ["H", 0.3333, 0.5, 0.3418], ["H", 0.5, 0.8333, 0.3418], ["H", 0.6667, 0.6667, 0.3418], ["H", 0.6667, 0.1667, 0.3418], ["H", 0.8333, 0.5, 0.3418], ["H", 0.0, 0.8333, 0.3418], ["H", 1.0, 0.3333, 0.3418], ["Ga", 0.9987, 0.5001, 0.0003], ["Ga", 0.1657, 0.8326, 0.0019], ["Ga", 0.0015, 0.0039, 0.9988], ["Ga", 0.1718, 0.3343, 0.0007], ["Ga", 0.3332, 0.6647, 0.001], ["Ga", 0.3314, 0.1668, 0.0007], ["Ga", 0.5032, 0.5022, 1.0], ["Ga", 0.6706, 0.8337, 0.9997], ["Ga", 0.501, 0.0044, 0.9999], ["Ga", 0.6676, 0.335, 0.0012], ["Ga", 0.8338, 0.6664, 0.0014], ["Ga", 0.8313, 0.1659, 0.9982], ["N", 0.1669, 0.6661, 0.0139], ["N", 0.3333, 0.0006, 0.0145], ["N", 0.1661, 0.1666, 0.0145], ["N", 0.3366, 0.5004, 0.0147], ["N", 0.5018, 0.8356, 0.0122], ["N", 0.4985, 0.3337, 0.0133], ["N", 0.6669, 0.6663, 0.0144], ["N", 0.8348, 0.0024, 0.013], ["N", 0.6678, 0.1679, 0.0137], ["N", 0.8339, 0.5012, 0.0153], ["N", 0.9994, 0.8362, 0.0133], ["N", 0.0014, 0.332, 0.0121], ["Ga", 0.1665, 0.6662, 0.0556], ["Ga", 0.3338, 0.0005, 0.0557], ["Ga", 0.1665, 0.1664, 0.0556], ["Ga", 0.334, 0.4997, 0.0558], ["Ga", 0.5007, 0.834, 0.0548], ["Ga", 0.4997, 0.3336, 0.0552], ["Ga", 0.6664, 0.6664, 0.0556], ["Ga", 0.834, 0.0007, 0.0548], ["Ga", 0.6672, 0.1668, 0.0552], ["Ga", 0.8335, 0.5003, 0.056], ["Ga", 0.9997, 0.8342, 0.0553], ["Ga", 0.9999, 0.3327, 0.0547], ["N", 0.0, 0.5, 0.0691], ["N", 0.1667, 0.8333, 0.0691], ["N", 0.0, 0.0, 0.0691], ["N", 0.1667, 0.3333, 0.0691], ["N", 0.3333, 0.6667, 0.0691], ["N", 0.3333, 0.1667, 0.0691], ["N", 0.5, 0.5, 0.0691], ["N", 0.6667, 0.8333, 0.0691], ["N", 0.5, 0.0, 0.0691], ["N", 0.6667, 0.3333, 0.0691], ["N", 0.8333, 0.6667, 0.0691], ["N", 0.8333, 0.1667, 0.0691], ["Ga", 0.0, 0.5, 0.1109], ["Ga", 0.1667, 0.8333, 0.1109], ["Ga", 0.0, 0.0, 0.1109], ["Ga", 0.1667, 0.3333, 0.1109], ["Ga", 0.3333, 0.6667, 0.1109], ["Ga", 0.3333, 0.1667, 0.1109], ["Ga", 0.5, 0.5, 0.1109], ["Ga", 0.6667, 0.8333, 0.1109], ["Ga", 0.5, 0.0, 0.1109], ["Ga", 0.6667, 0.3333, 0.1109], ["Ga", 0.8333, 0.6667, 0.1109], ["Ga", 0.8333, 0.1667, 0.1109], ["N", 0.1667, 0.6667, 0.1246], ["N", 0.3333, 1.0, 0.1246], ["N", 0.1667, 0.1667, 0.1246], ["N", 0.3333, 0.5, 0.1246], ["N", 0.5, 0.8333, 0.1246], ["N", 0.5, 0.3333, 0.1246], ["N", 0.6667, 0.6667, 0.1246], ["N", 0.8333, 1.0, 0.1246], ["N", 0.6667, 0.1667, 0.1246], ["N", 0.8333, 0.5, 0.1246], ["N", 0.0, 0.8333, 0.1246], ["N", 1.0, 0.3333, 0.1246], ["Ga", 0.1667, 0.6667, 0.1663], ["Ga", 0.3333, 1.0, 0.1663], ["Ga", 0.1667, 0.1667, 0.1663], ["Ga", 0.3333, 0.5, 0.1663], ["Ga", 0.5, 0.8333, 0.1663], ["Ga", 0.5, 0.3333, 0.1663], ["Ga", 0.6667, 0.6667, 0.1663], ["Ga", 0.8333, 1.0, 0.1663], ["Ga", 0.6667, 0.1667, 0.1663], ["Ga", 0.8333, 0.5, 0.1663], ["Ga", 0.0, 0.8333, 0.1663], ["Ga", 1.0, 0.3333, 0.1663], ["N", 0.0, 0.5, 0.18], ["N", 0.1667, 0.8333, 0.18], ["N", 0.0, 0.0, 0.18], ["N", 0.1667, 0.3333, 0.18], ["N", 0.3333, 0.6667, 0.18], ["N", 0.3333, 0.1667, 0.18], ["N", 0.5, 0.5, 0.18], ["N", 0.6667, 0.8333, 0.18], ["N", 0.5, 0.0, 0.18], ["N", 0.6667, 0.3333, 0.18], ["N", 0.8333, 0.6667, 0.18], ["N", 0.8333, 0.1667, 0.18], ["Ga", 0.0, 0.5, 0.2218], ["Ga", 0.1667, 0.8333, 0.2218], ["Ga", 0.0, 0.0, 0.2218], ["Ga", 0.1667, 0.3333, 0.2218], ["Ga", 0.3333, 0.6667, 0.2218], ["Ga", 0.3333, 0.1667, 0.2218], ["Ga", 0.5, 0.5, 0.2218], ["Ga", 0.6667, 0.8333, 0.2218], ["Ga", 0.5, 0.0, 0.2218], ["Ga", 0.6667, 0.3333, 0.2218], ["Ga", 0.8333, 0.6667, 0.2218], ["Ga", 0.8333, 0.1667, 0.2218], ["N", 0.1667, 0.6667, 0.2354], ["N", 0.3333, 1.0, 0.2354], ["N", 0.1667, 0.1667, 0.2354], ["N", 0.3333, 0.5, 0.2354], ["N", 0.5, 0.8333, 0.2354], ["N", 0.5, 0.3333, 0.2354], ["N", 0.6667, 0.6667, 0.2354], ["N", 0.8333, 1.0, 0.2354], ["N", 0.6667, 0.1667, 0.2354], ["N", 0.8333, 0.5, 0.2354], ["N", 0.0, 0.8333, 0.2354], ["N", 1.0, 0.3333, 0.2354], ["H", 0.3333, 1.0, 0.2572], ["H", 0.1667, 0.1667, 0.2572], ["H", 0.3333, 0.5, 0.2572], ["H", 0.5, 0.8333, 0.2572], ["H", 0.6667, 0.6667, 0.2572], ["H", 0.6667, 0.1667, 0.2572], ["H", 0.8333, 0.5, 0.2572], ["H", 0.0, 0.8333, 0.2572], ["H", 1.0, 0.3333, 0.2572], ["O", 0.0888, 0.9993, 0.7794], ["Ta", 0.3516, 0.5065, 0.9385], ["O", 0.4816, 0.0262, 0.961], ["O", 0.9633, 0.5026, 0.6387], ["O", 0.469, 0.7978, 0.8649], ["Ta", 0.943, 0.9514, 0.8114], ["O", 0.4599, 0.762, 0.8055], ["O", 0.1739, 0.8459, 0.9623], ["Ta", 0.8296, 0.1751, 0.92], ["O", 0.3218, 0.6753, 0.7124], ["O", 0.0675, 0.0523, 0.8426], ["O", 0.5786, 0.3672, 0.7417], ["Ta", 0.4555, 0.8561, 0.6608], ["O", 0.3157, 0.1884, 0.7632], ["Ta", 0.057, 0.7226, 0.8288], ["O", 0.8269, 0.8208, 0.9071], ["O", 0.3028, 0.8191, 0.7618], ["Pr", 0.1292, 0.2885, 0.8681], ["Ta", 0.3161, 0.9826, 0.9417], ["O", 0.1584, 0.8882, 0.7347], ["O", 0.1146, 0.8018, 0.6385], ["O", 0.4603, 0.4498, 0.6357], ["O", 0.4574, 0.0638, 0.7899], ["Ta", 0.3234, 0.3251, 0.6601], ["O", 0.2844, 0.6008, 0.9093], ["O", 0.6696, 0.8106, 0.6362], ["Ta", 0.4913, 0.8195, 0.9032], ["O", 0.3418, 0.8564, 0.9132], ["O", 0.6903, 0.2321, 0.6964], ["O", 0.939, 0.8115, 0.6815], ["O", 0.7042, 0.2338, 0.8322], ["Ta", 0.9686, 0.6658, 0.6631], ["O", 0.0021, 0.6389, 0.9157], ["Ta", 0.8213, 0.4818, 0.9388], ["O", 0.8014, 0.3281, 0.9148], ["O", 0.0701, 0.2423, 0.7424], ["Ta", 0.4576, 0.3973, 0.7699], ["O", 0.9891, 0.1405, 0.7985], ["O", 0.5633, 0.7669, 0.7438], ["O", 0.0191, 0.2395, 0.9231], ["Ta", 0.1626, 0.1629, 0.9335], ["O", 0.9784, 0.0199, 0.6367], ["Pr", 0.1935, 0.9853, 0.6838], ["O", 0.8692, 0.2002, 0.876], ["Ta", 0.5917, 0.7555, 0.7816], ["O", 0.6495, 0.6526, 0.6943], ["O", 0.0063, 0.3407, 0.8289], ["O", 0.8416, 0.9899, 0.6834], ["Ta", 0.1941, 0.7246, 0.729], ["O", 0.8173, 0.8746, 0.8464], ["O", 0.678, 0.3627, 0.9628], ["O", 0.6994, 0.8167, 0.9619], ["O", 0.1607, 0.3132, 0.6389], ["O", 0.3597, 0.4796, 0.6853], ["O", 0.8252, 0.6558, 0.9617], ["Ta", 0.5326, 0.23, 0.7144], ["O", 0.8136, 0.6723, 0.6402], ["O", 0.4142, 0.2501, 0.6889], ["Ta", 0.9814, 0.1509, 0.6639], ["O", 0.3204, 0.6234, 0.9627], ["O", 0.4306, 0.493, 0.7392], ["O", 0.7074, 0.5375, 0.9162], ["O", 0.028, 0.8021, 0.8647], ["O", 0.3025, 0.1578, 0.6394], ["Ta", 0.1442, 0.6401, 0.8964], ["Ta", 0.3191, 0.6758, 0.8344], ["O", 0.9348, 0.7703, 0.8097], ["O", 0.1607, 0.6339, 0.8124], ["O", 0.249, 0.0618, 0.9142], ["O", 0.2973, 0.5125, 0.8458], ["O", 0.7424, 0.2538, 0.7672], ["O", 0.5137, 0.5273, 0.9589], ["O", 0.0525, 0.0763, 0.8966], ["Ta", 0.6219, 0.225, 0.7966], ["O", 0.0454, 0.4654, 0.8801], ["Pr", 0.9208, 0.3287, 0.7334], ["O", 0.5644, 0.8109, 0.6851], ["Ta", 0.8838, 0.3496, 0.851], ["O", 0.5778, 0.5851, 0.7874], ["O", 0.1097, 0.7206, 0.6916], ["Ta", 0.4699, 0.6299, 0.7097], ["O", 0.9685, 0.4983, 0.9624], ["O", 0.4252, 0.0711, 0.7334], ["O", 0.5308, 0.6756, 0.9164], ["O", 0.5523, 0.9977, 0.635], ["Ta", 0.1396, 0.1991, 0.7734], ["Ta", 0.2688, 0.9713, 0.7703], ["O", 0.8586, 0.2012, 0.6377], ["O", 0.337, 0.7045, 0.638], ["Ta", 0.8163, 0.3327, 0.6625], ["O", 0.202, 0.8839, 0.8065], ["O", 0.8538, 0.4941, 0.685], ["O", 0.2229, 0.3395, 0.9618], ["O", 0.5602, 0.3522, 0.7985], ["O", 0.37, 0.933, 0.6813], ["O", 0.2879, 0.3478, 0.9113], ["O", 0.288, 0.3691, 0.7891], ["O", 0.0548, 0.56, 0.743], ["O", 0.6573, 0.9851, 0.9094], ["O", 0.9151, 0.5357, 0.8399], ["Ta", 0.7078, 0.6925, 0.9352], ["Ta", 0.7605, 0.799, 0.669], ["O", 0.0305, 0.0437, 0.9598], ["O", 0.7692, 0.897, 0.7901], ["O", 0.6775, 0.3115, 0.6374], ["O", 0.3101, 0.1465, 0.9613], ["O", 0.8008, 0.1492, 0.9593], ["Ta", 0.9488, 0.909, 0.8751], ["O", 0.9534, 0.2938, 0.6848], ["O", 0.2091, 0.7356, 0.8604], ["O", 0.1437, 0.1796, 0.6838]]}, "structure_after_r2scan": {"lattice_angstrom": [[9.567, 5.524, 0.0], [-9.567, 5.524, 0.0], [0.0, 0.0, 46.843]], "sites_fractional": [["Ga", 0.9965, 0.5001, 0.5988], ["Ga", 0.1602, 0.8297, 0.5998], ["Ga", 0.9967, 0.0008, 0.5984], ["Ga", 0.1656, 0.3317, 0.5992], ["Ga", 0.3322, 0.668, 0.5999], ["Ga", 0.3291, 0.1624, 0.6001], ["Ga", 0.4964, 0.4944, 0.598], ["Ga", 0.6657, 0.8309, 0.5966], ["Ga", 0.5024, 0.9982, 0.5988], ["Ga", 0.6641, 0.3303, 0.5984], ["Ga", 0.8271, 0.6662, 0.5994], ["Ga", 0.8324, 0.1667, 0.5982], ["N", 0.1644, 0.6655, 0.5859], ["N", 0.3313, 0.9957, 0.5869], ["N", 0.1653, 0.1658, 0.585], ["N", 0.3306, 0.5005, 0.586], ["N", 0.4982, 0.8307, 0.5847], ["N", 0.4969, 0.3268, 0.5851], ["N", 0.6615, 0.6608, 0.5845], ["N", 0.831, 0.001, 0.5844], ["N", 0.666, 0.1649, 0.5848], ["N", 0.8299, 0.5006, 0.5854], ["N", 0.9953, 0.8329, 0.5855], ["N", 0.0006, 0.3353, 0.5856], ["Ga", 0.1666, 0.6667, 0.544], ["Ga", 0.333, 0.9996, 0.5444], ["Ga", 0.1668, 0.1667, 0.5437], ["Ga", 0.3327, 0.5004, 0.544], ["Ga", 0.4994, 0.8329, 0.5434], ["Ga", 0.4995, 0.3319, 0.5436], ["Ga", 0.6663, 0.6654, 0.5432], ["Ga", 0.8335, 0.0006, 0.5432], ["Ga", 0.6666, 0.1663, 0.5434], ["Ga", 0.8328, 0.5004, 0.5437], ["Ga", 0.9993, 0.8333, 0.5438], ["Ga", 0.0006, 0.3339, 0.5437], ["N", 0.0, 0.5, 0.5299], ["N", 0.1667, 0.8333, 0.5299], ["N", 0.0, 0.0, 0.5299], ["N", 0.1667, 0.3333, 0.5299], ["N", 0.3333, 0.6667, 0.5299], ["N", 0.3333, 0.1667, 0.5299], ["N", 0.5, 0.5, 0.5299], ["N", 0.6667, 0.8333, 0.5299], ["N", 0.5, 0.0, 0.5299], ["N", 0.6667, 0.3333, 0.5299], ["N", 0.8333, 0.6667, 0.5299], ["N", 0.8333, 0.1667, 0.5299], ["Ga", 0.0, 0.5, 0.4881], ["Ga", 0.1667, 0.8333, 0.4881], ["Ga", 0.0, 0.0, 0.4881], ["Ga", 0.1667, 0.3333, 0.4881], ["Ga", 0.3333, 0.6667, 0.4881], ["Ga", 0.3333, 0.1667, 0.4881], ["Ga", 0.5, 0.5, 0.4881], ["Ga", 0.6667, 0.8333, 0.4881], ["Ga", 0.5, 0.0, 0.4881], ["Ga", 0.6667, 0.3333, 0.4881], ["Ga", 0.8333, 0.6667, 0.4881], ["Ga", 0.8333, 0.1667, 0.4881], ["N", 0.1667, 0.6667, 0.4744], ["N", 0.3333, 1.0, 0.4744], ["N", 0.1667, 0.1667, 0.4744], ["N", 0.3333, 0.5, 0.4744], ["N", 0.5, 0.8333, 0.4744], ["N", 0.5, 0.3333, 0.4744], ["N", 0.6667, 0.6667, 0.4744], ["N", 0.8333, 1.0, 0.4744], ["N", 0.6667, 0.1667, 0.4744], ["N", 0.8333, 0.5, 0.4744], ["N", 0.0, 0.8333, 0.4744], ["N", 1.0, 0.3333, 0.4744], ["Ga", 0.1667, 0.6667, 0.4326], ["Ga", 0.3333, 1.0, 0.4326], ["Ga", 0.1667, 0.1667, 0.4326], ["Ga", 0.3333, 0.5, 0.4326], ["Ga", 0.5, 0.8333, 0.4326], ["Ga", 0.5, 0.3333, 0.4326], ["Ga", 0.6667, 0.6667, 0.4326], ["Ga", 0.8333, 1.0, 0.4326], ["Ga", 0.6667, 0.1667, 0.4326], ["Ga", 0.8333, 0.5, 0.4326], ["Ga", 0.0, 0.8333, 0.4326], ["Ga", 1.0, 0.3333, 0.4326], ["N", 0.0, 0.5, 0.419], ["N", 0.1667, 0.8333, 0.419], ["N", 0.0, 0.0, 0.419], ["N", 0.1667, 0.3333, 0.419], ["N", 0.3333, 0.6667, 0.419], ["N", 0.3333, 0.1667, 0.419], ["N", 0.5, 0.5, 0.419], ["N", 0.6667, 0.8333, 0.419], ["N", 0.5, 0.0, 0.419], ["N", 0.6667, 0.3333, 0.419], ["N", 0.8333, 0.6667, 0.419], ["N", 0.8333, 0.1667, 0.419], ["Ga", 0.0, 0.5, 0.3772], ["Ga", 0.1667, 0.8333, 0.3772], ["Ga", 0.0, 0.0, 0.3772], ["Ga", 0.1667, 0.3333, 0.3772], ["Ga", 0.3333, 0.6667, 0.3772], ["Ga", 0.3333, 0.1667, 0.3772], ["Ga", 0.5, 0.5, 0.3772], ["Ga", 0.6667, 0.8333, 0.3772], ["Ga", 0.5, 0.0, 0.3772], ["Ga", 0.6667, 0.3333, 0.3772], ["Ga", 0.8333, 0.6667, 0.3772], ["Ga", 0.8333, 0.1667, 0.3772], ["N", 0.1667, 0.6667, 0.3635], ["N", 0.3333, 1.0, 0.3635], ["N", 0.1667, 0.1667, 0.3635], ["N", 0.3333, 0.5, 0.3635], ["N", 0.5, 0.8333, 0.3635], ["N", 0.5, 0.3333, 0.3635], ["N", 0.6667, 0.6667, 0.3635], ["N", 0.8333, 1.0, 0.3635], ["N", 0.6667, 0.1667, 0.3635], ["N", 0.8333, 0.5, 0.3635], ["N", 0.0, 0.8333, 0.3635], ["N", 1.0, 0.3333, 0.3635], ["H", 0.3333, 1.0, 0.3418], ["H", 0.1667, 0.1667, 0.3418], ["H", 0.3333, 0.5, 0.3418], ["H", 0.5, 0.8333, 0.3418], ["H", 0.6667, 0.6667, 0.3418], ["H", 0.6667, 0.1667, 0.3418], ["H", 0.8333, 0.5, 0.3418], ["H", 0.0, 0.8333, 0.3418], ["H", 1.0, 0.3333, 0.3418], ["Ga", 0.0006, 0.5012, 0.0003], ["Ga", 0.1681, 0.8342, 0.0016], ["Ga", 0.0036, 0.0057, 0.9988], ["Ga", 0.1746, 0.336, 0.0005], ["Ga", 0.3351, 0.6657, 0.001], ["Ga", 0.3338, 0.1679, 0.0005], ["Ga", 0.5054, 0.5037, 0.9997], ["Ga", 0.6733, 0.8348, 0.9993], ["Ga", 0.5031, 0.0055, 0.9998], ["Ga", 0.6699, 0.3363, 0.0009], ["Ga", 0.8363, 0.6676, 0.0011], ["Ga", 0.8334, 0.1674, 0.998], ["N", 0.169, 0.6676, 0.0138], ["N", 0.3354, 0.0019, 0.0145], ["N", 0.1688, 0.1683, 0.0143], ["N", 0.3391, 0.5017, 0.0147], ["N", 0.5045, 0.8366, 0.012], ["N", 0.5009, 0.3352, 0.0131], ["N", 0.6695, 0.6675, 0.0142], ["N", 0.8368, 0.0037, 0.0129], ["N", 0.6699, 0.1693, 0.0136], ["N", 0.8359, 0.5026, 0.0152], ["N", 0.0018, 0.8378, 0.0131], ["N", 0.0037, 0.3333, 0.0121], ["Ga", 0.1667, 0.6665, 0.0555], ["Ga", 0.334, 0.0006, 0.0556], ["Ga", 0.1667, 0.1666, 0.0555], ["Ga", 0.3343, 0.4998, 0.0557], ["Ga", 0.5011, 0.8342, 0.0547], ["Ga", 0.5, 0.3338, 0.0551], ["Ga", 0.6667, 0.6665, 0.0555], ["Ga", 0.8341, 0.0009, 0.0547], ["Ga", 0.6674, 0.167, 0.0552], ["Ga", 0.8336, 0.5004, 0.0559], ["Ga", 0.9999, 0.8344, 0.0552], ["Ga", 0.0002, 0.3327, 0.0546], ["N", 0.0, 0.5, 0.0691], ["N", 0.1667, 0.8333, 0.0691], ["N", 0.0, 0.0, 0.0691], ["N", 0.1667, 0.3333, 0.0691], ["N", 0.3333, 0.6667, 0.0691], ["N", 0.3333, 0.1667, 0.0691], ["N", 0.5, 0.5, 0.0691], ["N", 0.6667, 0.8333, 0.0691], ["N", 0.5, 0.0, 0.0691], ["N", 0.6667, 0.3333, 0.0691], ["N", 0.8333, 0.6667, 0.0691], ["N", 0.8333, 0.1667, 0.0691], ["Ga", 0.0, 0.5, 0.1109], ["Ga", 0.1667, 0.8333, 0.1109], ["Ga", 0.0, 0.0, 0.1109], ["Ga", 0.1667, 0.3333, 0.1109], ["Ga", 0.3333, 0.6667, 0.1109], ["Ga", 0.3333, 0.1667, 0.1109], ["Ga", 0.5, 0.5, 0.1109], ["Ga", 0.6667, 0.8333, 0.1109], ["Ga", 0.5, 0.0, 0.1109], ["Ga", 0.6667, 0.3333, 0.1109], ["Ga", 0.8333, 0.6667, 0.1109], ["Ga", 0.8333, 0.1667, 0.1109], ["N", 0.1667, 0.6667, 0.1246], ["N", 0.3333, 1.0, 0.1246], ["N", 0.1667, 0.1667, 0.1246], ["N", 0.3333, 0.5, 0.1246], ["N", 0.5, 0.8333, 0.1246], ["N", 0.5, 0.3333, 0.1246], ["N", 0.6667, 0.6667, 0.1246], ["N", 0.8333, 1.0, 0.1246], ["N", 0.6667, 0.1667, 0.1246], ["N", 0.8333, 0.5, 0.1246], ["N", 0.0, 0.8333, 0.1246], ["N", 1.0, 0.3333, 0.1246], ["Ga", 0.1667, 0.6667, 0.1663], ["Ga", 0.3333, 1.0, 0.1663], ["Ga", 0.1667, 0.1667, 0.1663], ["Ga", 0.3333, 0.5, 0.1663], ["Ga", 0.5, 0.8333, 0.1663], ["Ga", 0.5, 0.3333, 0.1663], ["Ga", 0.6667, 0.6667, 0.1663], ["Ga", 0.8333, 1.0, 0.1663], ["Ga", 0.6667, 0.1667, 0.1663], ["Ga", 0.8333, 0.5, 0.1663], ["Ga", 0.0, 0.8333, 0.1663], ["Ga", 1.0, 0.3333, 0.1663], ["N", 0.0, 0.5, 0.18], ["N", 0.1667, 0.8333, 0.18], ["N", 0.0, 0.0, 0.18], ["N", 0.1667, 0.3333, 0.18], ["N", 0.3333, 0.6667, 0.18], ["N", 0.3333, 0.1667, 0.18], ["N", 0.5, 0.5, 0.18], ["N", 0.6667, 0.8333, 0.18], ["N", 0.5, 0.0, 0.18], ["N", 0.6667, 0.3333, 0.18], ["N", 0.8333, 0.6667, 0.18], ["N", 0.8333, 0.1667, 0.18], ["Ga", 0.0, 0.5, 0.2218], ["Ga", 0.1667, 0.8333, 0.2218], ["Ga", 0.0, 0.0, 0.2218], ["Ga", 0.1667, 0.3333, 0.2218], ["Ga", 0.3333, 0.6667, 0.2218], ["Ga", 0.3333, 0.1667, 0.2218], ["Ga", 0.5, 0.5, 0.2218], ["Ga", 0.6667, 0.8333, 0.2218], ["Ga", 0.5, 0.0, 0.2218], ["Ga", 0.6667, 0.3333, 0.2218], ["Ga", 0.8333, 0.6667, 0.2218], ["Ga", 0.8333, 0.1667, 0.2218], ["N", 0.1667, 0.6667, 0.2354], ["N", 0.3333, 1.0, 0.2354], ["N", 0.1667, 0.1667, 0.2354], ["N", 0.3333, 0.5, 0.2354], ["N", 0.5, 0.8333, 0.2354], ["N", 0.5, 0.3333, 0.2354], ["N", 0.6667, 0.6667, 0.2354], ["N", 0.8333, 1.0, 0.2354], ["N", 0.6667, 0.1667, 0.2354], ["N", 0.8333, 0.5, 0.2354], ["N", 0.0, 0.8333, 0.2354], ["N", 1.0, 0.3333, 0.2354], ["H", 0.3333, 1.0, 0.2572], ["H", 0.1667, 0.1667, 0.2572], ["H", 0.3333, 0.5, 0.2572], ["H", 0.5, 0.8333, 0.2572], ["H", 0.6667, 0.6667, 0.2572], ["H", 0.6667, 0.1667, 0.2572], ["H", 0.8333, 0.5, 0.2572], ["H", 0.0, 0.8333, 0.2572], ["H", 1.0, 0.3333, 0.2572], ["O", 0.116, 0.0116, 0.7789], ["Ta", 0.3589, 0.5108, 0.9384], ["O", 0.4837, 0.0248, 0.961], ["O", 0.9694, 0.5039, 0.6384], ["O", 0.4835, 0.8018, 0.8647], ["Ta", 0.969, 0.9617, 0.8107], ["O", 0.4829, 0.7582, 0.8052], ["O", 0.1787, 0.8482, 0.962], ["Ta", 0.837, 0.1778, 0.9197], ["O", 0.3486, 0.6889, 0.7057], ["O", 0.0891, 0.0594, 0.8432], ["O", 0.6002, 0.3806, 0.7391], ["Ta", 0.4489, 0.8433, 0.664], ["O", 0.3412, 0.2007, 0.7615], ["Ta", 0.0809, 0.7292, 0.8278], ["O", 0.8406, 0.8203, 0.9063], ["O", 0.3307, 0.8318, 0.759], ["Pr", 0.1386, 0.2901, 0.8681], ["Ta", 0.3201, 0.9845, 0.9414], ["O", 0.1906, 0.9108, 0.7325], ["O", 0.1238, 0.8064, 0.6386], ["O", 0.4639, 0.4459, 0.6357], ["O", 0.4786, 0.0731, 0.7908], ["Ta", 0.3301, 0.323, 0.6609], ["O", 0.2963, 0.6105, 0.9093], ["O", 0.6801, 0.8177, 0.6348], ["Ta", 0.4978, 0.8218, 0.903], ["O", 0.3464, 0.8599, 0.9122], ["O", 0.698, 0.2327, 0.6947], ["O", 0.9452, 0.8153, 0.6806], ["O", 0.7245, 0.2431, 0.8315], ["Ta", 0.9708, 0.6651, 0.6628], ["O", 0.0083, 0.639, 0.9149], ["Ta", 0.827, 0.4833, 0.9386], ["O", 0.8085, 0.3308, 0.9144], ["O", 0.0924, 0.2598, 0.7428], ["Ta", 0.4846, 0.4086, 0.769], ["O", 0.0206, 0.1535, 0.7988], ["O", 0.5823, 0.7723, 0.7421], ["O", 0.027, 0.2448, 0.9238], ["Ta", 0.1664, 0.1665, 0.9335], ["O", 0.9787, 0.0147, 0.6372], ["Pr", 0.195, 0.983, 0.6798], ["O", 0.8837, 0.2071, 0.876], ["Ta", 0.6181, 0.7665, 0.7801], ["O", 0.6617, 0.6528, 0.6921], ["O", 0.0245, 0.346, 0.8291], ["O", 0.8515, 0.9963, 0.6841], ["Ta", 0.2312, 0.7518, 0.7245], ["O", 0.8398, 0.8828, 0.8457], ["O", 0.684, 0.3632, 0.9626], ["O", 0.7071, 0.8196, 0.9616], ["O", 0.1661, 0.3119, 0.6392], ["O", 0.3727, 0.4751, 0.6862], ["O", 0.8323, 0.6583, 0.9613], ["Ta", 0.5452, 0.2338, 0.7137], ["O", 0.8199, 0.6732, 0.6395], ["O", 0.4137, 0.2387, 0.6889], ["Ta", 0.9886, 0.1543, 0.6641], ["O", 0.3267, 0.6261, 0.9627], ["O", 0.4477, 0.502, 0.739], ["O", 0.7103, 0.5373, 0.9165], ["O", 0.05, 0.8078, 0.8644], ["O", 0.3057, 0.1535, 0.6392], ["Ta", 0.1552, 0.6494, 0.8958], ["Ta", 0.3385, 0.6766, 0.8337], ["O", 0.9602, 0.7815, 0.8092], ["O", 0.1819, 0.6363, 0.8113], ["O", 0.2484, 0.0607, 0.9141], ["O", 0.3121, 0.5132, 0.8462], ["O", 0.7709, 0.2657, 0.7663], ["O", 0.519, 0.5297, 0.959], ["O", 0.056, 0.0802, 0.8969], ["Ta", 0.6472, 0.2334, 0.7954], ["O", 0.06, 0.4718, 0.8802], ["Pr", 0.9517, 0.3542, 0.7329], ["O", 0.5863, 0.8185, 0.6834], ["Ta", 0.902, 0.3576, 0.8508], ["O", 0.611, 0.599, 0.7845], ["O", 0.1101, 0.7251, 0.6909], ["Ta", 0.4919, 0.6346, 0.7088], ["O", 0.9741, 0.5015, 0.9624], ["O", 0.4621, 0.0837, 0.736], ["O", 0.5393, 0.6785, 0.9163], ["O", 0.5284, 0.9869, 0.6377], ["Ta", 0.166, 0.2119, 0.7725], ["Ta", 0.296, 0.9823, 0.7691], ["O", 0.8608, 0.1988, 0.6376], ["O", 0.34, 0.6959, 0.6393], ["Ta", 0.822, 0.3327, 0.6619], ["O", 0.2243, 0.8866, 0.8047], ["O", 0.8625, 0.4949, 0.685], ["O", 0.2291, 0.3433, 0.9619], ["O", 0.5905, 0.3644, 0.7965], ["O", 0.3665, 0.9181, 0.6875], ["O", 0.2935, 0.3517, 0.9112], ["O", 0.3166, 0.3789, 0.7889], ["O", 0.0972, 0.5849, 0.7392], ["O", 0.6639, 0.9883, 0.9096], ["O", 0.9361, 0.543, 0.8383], ["Ta", 0.7179, 0.6975, 0.9345], ["Ta", 0.7706, 0.8092, 0.6677], ["O", 0.0357, 0.0464, 0.96], ["O", 0.7969, 0.9073, 0.7889], ["O", 0.683, 0.3138, 0.6372], ["O", 0.3157, 0.1491, 0.961], ["O", 0.8062, 0.1527, 0.959], ["Ta", 0.9668, 0.9127, 0.8746], ["O", 0.9623, 0.2968, 0.6846], ["O", 0.2266, 0.7389, 0.8589], ["O", 0.1491, 0.1777, 0.6836]]}, "definitions": "The barrier for holes is the channel's valence edge less the insulator's, and that for electrons is the insulator's conduction edge less the channel's. By our own rule, the glass's valence edge passes over one filled level for every 20 anions, which in oxides usually puts it 0.2 to 0.7 eV under the highest, and with nitrogen can put it further. Its conduction edge passes over up to as many empty levels that are spread over fewer than ten atoms.", "run_times": ["r²SCAN and HSE06 on the channel's crystal in our DFT code (4 atoms): 11 s on 16 vCPUs (Intel Xeon).", "melt, quench and vibrations of the glass with PET-MAD, 6 runs (102 atoms): 1,433 to 1,548 s each on 4 vCPUs (AMD EPYC).", "r²SCAN relaxation of the glass in our DFT code, 6 runs (102 atoms): 159 to 474 s each on 16 vCPUs (AMD EPYC, Intel Xeon).", "levels of the glass in our DFT code, once with HSE06 and twice with dielectric-dependent PBE0, 6 runs (102 atoms): 271 to 498 s each on 16 vCPUs (AMD EPYC).", "melt and quench of the insulator on the channel with PET-MAD, 10 runs (279 atoms): 609 to 1,985 s each on 16 vCPUs (AMD EPYC, Intel Xeon).", "r²SCAN relaxation of the stack in our DFT code, 10 runs (369 atoms): 540 to 1,091 s each on 16 vCPUs (AMD EPYC, Intel Xeon)."]}